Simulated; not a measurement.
{"formula": "Ba4FeNbO8", "space_group": "P2_1/c", "property": "effective masses", "method": {"name": "r²SCAN+U without spin–orbit coupling or phonons, as the bare bands' conductivity masses, averaged over each edge's carriers at 300 K", "program": "The DFT code and BoltzTraP2 26.3.1"}, "notes": ["A carrier's mass is the harmonic mean over directions.", "The distance to the next band is the least at one k-point, among the states within 0.1 eV of the edge.", "A density-of-states mass is that of one band with both spins which would hold as many carriers.", "The moments are held in their order, which a real crystal may have lost at 300 K. Another order, even of nearly the same energy, can halve or double a heavy mass.", "Values are capped at 50 mₑ. A heavier mass is only rough, and the interpolation's noise can make it far too light.", "These masses can depend strongly on the U, and with the same U two codes differed by a quarter in one of our tests. Real carriers in such a crystal may hop as small polarons, which are left out.", "Coordinates of k are in the reciprocal axes of the conventional cell.", "The remaining notes are on the crystal's structure and ground state.", "In our tests on oxides, the gap in r²SCAN with a U missed measured ones by 0.5 eV on average, and was about as often too wide as too narrow.", "r²SCAN+U can choose the wrong magnetic order, or give one to a crystal that really has none."], "caution": "Some of these results are doubtful; see the notes after them.", "structure": {"cell": {"a": 7.55, "b": 6.005, "c": 21.041, "beta": 98.07}, "sites": [["Ba", "4e", 0.0135, 0.2446, 0.3618], ["Ba", "4e", 0.2016, 0.2282, 0.0478], ["Ba", "4e", 0.3511, 0.7266, 0.2879], ["Ba", "4e", 0.4663, 0.7393, 0.0982], ["Fe", "4e", 0.2359, 0.7197, 0.9404], ["Nb", "4e", 0.1564, 0.2387, 0.2122], ["O", "4e", -0.0005, 0.4973, 0.7513], ["O", "4e", 0.0493, 0.7332, 0.3678], ["O", "4e", 0.1563, 0.6987, 0.5185], ["O", "4e", 0.2626, 0.0895, 0.4452], ["O", "4e", 0.2768, 0.0291, 0.6707], ["O", "4e", 0.2838, 0.007, 0.1773], ["O", "4e", 0.3111, 0.2421, 0.7922], ["O", "4e", 0.4436, 0.6591, 0.4169]], "relaxed_in": "r²SCAN+U (U = 2.5 eV on Fe)", "starting_structure": "a calculated one from the Materials Project"}, "values": {"electron_mass_mₑ": 5.0, "electron_masses_by_direction_mₑ": {"along b": 1.8, "at 2° from a": 26, "at 2° from the normal to the ab plane": "over 50"}, "electron_density_of_states_mass_mₑ": 3.7, "effective_density_of_conduction_states_at_300_K_per_cm3": 1.8e+20, "conduction_bottom_at": "near k = (0.3, 0, −0.5)", "distance_to_the_next_conduction_band_of_its_spin_eV": 0.02, "distance_to_the_conduction_bottom_of_the_other_spin_eV": 0.07, "hole_mass_mₑ": 13, "hole_masses_by_direction_mₑ": {"along b": 4.6, "along a": "over 50", "normal to the ab plane": "over 50"}, "hole_density_of_states_mass_mₑ": 9.3, "effective_density_of_valence_states_at_300_K_per_cm3": 7.1e+20, "valence_top_at": "near k = (0.17, 0.47, −0.17)", "distance_to_the_next_valence_band_of_its_spin_eV": 0.0, "distance_to_the_valence_top_of_the_other_spin_eV": 0.01}, "ground_state": {"method": "r²SCAN+U", "program": "dft", "energy_above_hull_meV_per_atom": 0, "magnetic_order": "ferrimagnetic", "kind_of_order_is_decided_in_this_method": false}, "notes_on_the_results": {"notes": ["Electrons, whose edge lies at a point near k = (0.3, 0, −0.5): 1.78 mₑ along b, 26.3 at 2° from a and 160 at 2° from the normal to the ab plane, with a harmonic mean of 4.95. Their density-of-states mass, that of one band with both spins which would hold as many carriers as all their valleys do, is 3.71 mₑ. At the edge's own wavevector, the next band of its spin lies 0.06 eV higher. Among the states within 0.1 eV of the edge, that vertical distance falls to about 0.02 eV. The other spin's edge lies about 0.07 eV higher.", "Holes, whose edge lies at a point near k = (0.17, 0.47, −0.17): 4.57 mₑ along b, 69 along a and 1500 normal to the ab plane, with a harmonic mean of 12.8. Their density-of-states mass, that of one band with both spins which would hold as many carriers as all their valleys do, is 9.27 mₑ. At the edge's own wavevector, the next band of its spin lies 0.02 eV lower. Among the states within 0.1 eV of the edge, that vertical distance falls to zero. The other spin's edge lies about 0.01 eV lower.", "The remaining notes are on the crystal's structure and ground state.", "The magnetic order is undecided, since the lowest states are too close to rank with confidence.", "The gap depends on the order: in r²SCAN+U and on the same k-points, another state, with opposed spins and no net moment, has a gap that is 0.11 eV wider."], "on_the_method": {"known_error": "We have no test on magnets or on bands as narrow as its electrons' and holes', whose masses depend strongly on the functional and the U, and whose real carriers often hop as small polarons."}}, "run_times": {"this_property": ["r²SCAN+U single point with band energies, 10 runs (56 atoms, 48 k-points, spin-polarised): from 2.1 min (bands at 2 k-points) to 11 min (bands at 160 k-points) on 16 vCPUs, summing to 73 min.", "BoltzTraP2, band interpolation and Boltzmann transport (56 atoms, 27 bands, 496 irreducible k-points): 5 s on 4 vCPUs (AMD EPYC).", "Together these used 19 vCPU-hours."]}}